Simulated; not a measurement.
{"formula": "ZrFeAl5", "space_group": "P4/mmm", "property": "optical response and colour of a metal", "method": {"name": "r²SCAN", "program": "dft", "known_error": "In our tests on 21 metals, its reflectance near 633 nm missed the measured one by 4 percentage points in the median, but by 19 to 28 in copper, TiN and AuAl₂, and in an earlier test by 38 in VN."}, "notes": ["The spectrum is that of independent particles, without local fields or spin–orbit coupling. The free electrons' damping isn't calculated, but taken as 0.1 eV. The transitions between bands are smeared by 0.1 eV, and their lifetimes, which would smooth peaks and dips, are left out.", "A reflectance is a flat surface's at normal incidence, and the colour is that of its mirror reflection in daylight. They and ε are means over polarisations. The film is free-standing and has that mean ε, and the sunlight is AM1.5G. The sphere is far smaller than the wavelength, and a value for a range is a mean over photon energy.", "These are the figures of the magnetic order that is given, and can change much with that order. The plasma energy and colour can be far off if the moments are false.", "The lowest plasmon is taken as the first energy at which ε₁ rises through zero with an ε₂ under 2, or under 5 if that zero is sharp. The strongest peak of energy loss can lie far higher. Over 8 eV ε₁ often grazes zero, so the plasmon can be many eV wide, and another zero could have counted. Its energy hasn't been tested against measurement.", "The remaining notes are on the crystal's structure and ground state.", "r²SCAN puts the magnetic metals Cr, Fe and Co too low in energy beside many of their compounds, so one that has been made can seem unstable, most of all where that element is among its competing phases.", "r²SCAN can give a metal moments that are too large, or that the real one lacks, and can choose the wrong order."], "values": {"unscreened_plasma_energy_of_free_electrons_eV": 3.58, "least_unscreened_plasma_energy_over_polarisations_eV": 3.28, "polarisation_of_plasmon_and_onset": "across c", "lowest_plasmon_eV": 16.68, "interband_onset_eV": null, "reflectance_percent": {"450 nm": 47, "550 nm": 49, "633 nm": 48, "650 nm": 48}, "permittivity_at_633_nm": {"ε1": 4.0, "ε2": 17}, "interband_ε2": {"0.5 eV": 46, "0.75 eV": 24, "1 eV": 24, "1.25 eV": 23, "1.5 eV": 23, "2 eV": 17, "3 eV": 14, "5 eV": 14}, "colour_CIELAB": {"L*": 75, "a*": -1, "b*": 2, "C*": 2}, "sunlight_absorbed_by_an_opaque_piece_percent": 47, "daylight_through_a_10_nm_film_percent": 25, "width_of_hyperbolic_range_eV": 0.0, "absorption_of_a_small_sphere_in_water_um2_per_um3": {"400 to 700 nm": 14, "700 to 1350 nm": 5.8}, "mean_interband_ε2_from_800_to_2500_nm": 25}, "structure": {"cell": {"a": 4.101, "c": 6.743}, "sites": [["Zr", "1a", 0, 0, 0], ["Fe", "1b", 0, 0, 0.5], ["Al", "1c", 0.5, 0.5, 0], ["Al", "4i", 0, 0.5, 0.3072]], "relaxed_in": "r²SCAN", "starting_structure": "a calculated one from the Open Quantum Materials Database"}, "ground_state": {"method": "r²SCAN", "program": "dft", "energy_above_hull_meV_per_atom": 21, "magnetic_order": "antiferromagnetic"}, "notes_on_the_results": {"notes": ["The free electrons' plasma energy is 3.58 eV (3.7 across c and 3.3 along c). The plasmon is given for light polarised across c, where the crystal conducts best. That polarisation's ε₁ first rises through zero at 0.99 eV, but with an ε₂ of 23 that is too damped to count as a plasmon. The lowest zero that is sharp, or has little loss, is the plasmon at 16.68 eV.", "For light polarised across c, the ε₂ of the transitions between bands is already over 1 at 0.3 eV, the lowest energy that is looked at, so no onset is given. A clear window, in which it stays under 1 just above the plasmon, is looked for only where the plasmon lies under 5 eV.", "At 633 nm, depending on the polarisation, it reflects 49% across c and 46% along c, a contrast of 2 points by the unrounded values.", "The absorption of a small sphere of it in water has no strong, clear peak between 0.5 and 5 eV, but rises to 39 μm² per μm³ by 5 eV. The sphere's plasmon needs ε₁ near −3.5 and a small ε₂.", "From 4.45 eV to 4.93 eV, ε₁ is negative for one polarisation and positive for another, and that is the widest of several such stretches. But to count as hyperbolic it has to be larger in size than ε₂ in both, and no such range is 0.05 eV wide. Within that stretch it comes nearest at 4.57 eV, where ε is −1.8 + 15i across c and 1.5 + 13i along c."]}, "run_times": {"this_property": ["r²SCAN single point with independent-particle optics (14 atoms, 392 k-points, 196-point k-mesh for the optics, 133 bands, k·p interpolation between the k-points, spin-polarised): 52 s on 16 vCPUs (AMD EPYC)."]}}